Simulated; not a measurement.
{"material": "amorphous Al₂O₃", "defect": "interstitial B", "method": "These results are calculated by density functional theory, in the hybrid HSE06 unless a key names another functional. The film is modelled by 6 periodic cells, with no surface, which were chosen from 8 for a low energy and a wide gap. First the learned potential PET-MAD-S 1.6 quenched them from the melt at about 60 K/ps, with springs to keep hot anions from pairing. r²SCAN then aged each by keeping whichever of over 100 local disturbances lowered it, and r²SCAN+rVV10 relaxed it to zero stress. Plain r²SCAN then relaxed its atoms once more. Each site is a random hollow of a cell. The film only relaxes about the defect, and isn't melted or annealed with it, so an impurity that was there during growth may be bonded otherwise. The search can move the defect by a bond or more, and to another place at each charge. Our plane-wave PAW DFT code relaxed each charge at fixed volume and spin, first in r²SCAN (500 eV) from distorted starts and from the neighbouring charges' structures, and then in HSE06 (450 eV) from the best of those, at the k-point (¼, ¼, ¼), with Γ too for the band edges. Spin–orbit coupling and zero-point motion are left out. Charged cells have Kumagai and Oba's correction, and vertical levels that of Gake et al., both in our own code, with the film's dielectric constants from perturbation theory in r²SCAN, at Γ in one to three of its cells.", "known_error": "In our tests, mostly on vacancies, H and main-group guests in oxides and nitrides, a site's thermodynamic level in HSE06 moved by 0.05 eV in VASP at the same structures (root mean square), by 0.2 in a cell four times as large, and by 0.2 with 60% more starts, which moved a mean of six sites by 0.1. Most hardly moved, and a few by 1 eV or more. Those starts moved HSE06's vertical levels by 0.4 eV, and formation energies in both HSE06 and r²SCAN by 0.2, apart from two sites in Si₃N₄. Where we compared them, HSE06's gaps of such cells lay from about 1.5 eV under measured ones (SiO₂ and AlN) to about 1 over (Nb₂O₅), so whether a level near an edge is in a real film's gap isn't settled.", "check_against_measurements": "In HSE06, eleven vertical levels in amorphous oxides were 0.9 eV from measured absorption, photoemission and detrapping energies (root mean square), which misses our bar of 0.6, though an absorption also has the attraction that these leave out. The error in a change was 1.2 eV, against 2.1 for predicting none. HSE06's thermodynamic levels in two silicate glasses failed against redox potentials in melts: under 80% of pairs were in order, and changes were worse than predicting none. A melt compensates each charge and these cells don't, and the errors follow the defect's charge, by about 1 eV for each unit.", "definitions": "A level is the Fermi level at which two relaxed charges are equal in energy, whatever barrier lies between them. A vertical level keeps the atoms of its first charge, and has no attraction between electron and hole. Each method's edges are its own highest filled and lowest empty levels of the same cell with nothing added. They can be tail states, and they and the film's own traps can lie on the miscoordinated atoms that a fast quench leaves. U is the level at which a charge gains an electron less that at which it loses one. It is given only at sites where every carrier is on or beside the defect, and the spin on the B changes in both steps with no bond between anions made or broken, so its mean needn't be the difference of the mean levels. A carrier counts as spread if under about half of it lies in a sphere of 15 atoms' volume. So small a cell can't hold a shallow, hydrogen-like state. A state with no unpaired electron is spin-restricted. Each method has its own state of each charge, which is the lowest that it found, except that one with a spread carrier has to be 0.7 eV lower to count, and one with a carrier trapped elsewhere 0.5 eV. Charges that weren't tried can be lower, as the film itself can trap further carriers. A bond is any contact within 0.45 Å of the covalent radii's sum that no third atom bridges at over 80°. Formation energies have the Fermi level at the method's own valence edge, and exchange atoms with α-rhombohedral B. They leave out what the glass itself gained, where undoing the defect shows a gain. If the B held all the change, its formal valence would be the charge. An atom's spin or share is that in its Voronoi cell.", "charges_tried": ["+3", "+2", "+1"], "site": "2 of 6", "place_angstrom": [1.75, 2.4, 7.22], "the_host_cells_atoms_by_number_of_bonds_in_r2scan": {"Al": {"4": 15, "5": 23, "6": 6}, "O": {"3": 53, "4": 13}}, "structure_before_relaxing_made_from_the_r2scan_host": {"lattice_angstrom": [[10.613, 0.201, -0.081], [0.205, 10.437, 0.081], [-0.082, 0.079, 10.507]], "positions_angstrom": {"Al1": [0.09, 1.56, 0.84], "Al2": [10.36, 4.73, 2.03], "Al3": [6.08, 9.12, 5.41], "Al4": [9.08, 7.19, 0.72], "Al5": [10.92, 10.19, 6.19], "Al6": [1.1, 4.56, 4.69], "Al7": [6.62, 8.23, 0.24], "Al8": [9.06, 8.56, 5.36], "Al9": [1.17, 6.33, 0.69], "Al10": [4.14, 3.89, 6.07], "Al11": [7.08, 5.2, 1.77], "Al12": [8.58, 2.74, 2.85], "Al13": [2.58, 0.48, 10.49], "Al14": [9.51, 4.34, 10.03], "Al15": [2.22, 7.5, 3.26], "Al16": [2.23, 0.08, 2.8], "Al17": [2.49, 2.92, 2.47], "Al18": [5.13, 1.25, 6.06], "Al19": [7.21, 7.86, 8.08], "Al20": [0.53, 5.56, 7.91], "Al21": [8.42, 10.6, 7.16], "Al22": [1.73, 3.21, 9.79], "Al23": [7.7, 0.56, 4.2], "Al24": [4.94, 3.39, 0.65], "Al25": [4.23, 6.46, 1.15], "Al26": [4.42, 6.78, 4.52], "Al27": [8.57, 10.39, 1.24], "Al28": [3.4, 0.84, 7.99], "Al29": [3.11, 9.39, 5.75], "Al30": [7.22, 7.48, 3.51], "Al31": [3.38, 5.25, 9.05], "Al32": [4.31, 8.61, 8.99], "Al33": [5.32, 0.55, 1.58], "Al34": [9.28, 2.84, 5.79], "Al35": [1.35, 7.0, 5.89], "Al36": [0.6, 8.96, 0.97], "Al37": [8.89, 1.88, 8.99], "Al38": [0.77, 8.59, 8.83], "Al39": [8.07, 4.79, 7.88], "Al40": [5.87, 0.5, 9.29], "Al41": [1.98, 2.05, 5.36], "Al42": [5.67, 2.74, 3.42], "Al43": [5.21, 6.2, 7.2], "Al44": [8.29, 5.3, 4.63], "O45": [8.32, 8.74, 7.01], "O46": [2.55, 9.13, 3.89], "O47": [5.61, 7.96, 4.1], "O48": [4.9, 7.86, 0.37], "O49": [7.68, 9.16, 4.2], "O50": [2.32, 1.61, 3.64], "O51": [1.3, 4.11, 2.92], "O52": [4.42, 4.56, 7.69], "O53": [2.65, 3.84, 5.13], "O54": [8.09, 3.51, 9.12], "O55": [4.93, 5.49, 5.53], "O56": [3.56, 0.18, 1.6], "O57": [6.92, 5.65, 3.52], "O58": [7.93, 7.68, 9.81], "O59": [6.89, 6.04, 7.9], "O60": [4.64, 10.19, 5.4], "O61": [0.76, 0.08, 1.77], "O62": [8.58, 7.0, 4.72], "O63": [9.1, 1.82, 7.19], "O64": [3.36, 1.94, 6.51], "O65": [9.35, 4.43, 3.54], "O66": [6.83, 9.94, 0.89], "O67": [7.57, 0.63, 8.7], "O68": [8.4, 4.39, 6.17], "O69": [5.33, 2.82, 5.15], "O70": [6.1, 9.01, 8.99], "O71": [10.71, 7.76, 10.08], "O72": [4.14, 6.87, 8.51], "O73": [3.13, 7.54, 5.64], "O74": [3.75, 6.57, 2.88], "O75": [10.49, 2.8, 9.6], "O76": [10.85, 8.54, 5.49], "O77": [1.85, 2.16, 0.93], "O78": [9.48, 8.92, 1.32], "O79": [8.15, 2.31, 4.53], "O80": [1.4, 6.33, 4.22], "O81": [1.78, 4.55, 8.55], "O82": [2.77, 6.14, 10.64], "O83": [0.5, 5.4, 6.19], "O84": [0.35, 2.83, 5.37], "O85": [1.73, 7.82, 1.67], "O86": [5.88, 7.9, 6.69], "O87": [1.59, 0.27, 5.76], "O88": [7.36, 7.29, 1.71], "O89": [10.36, 6.49, 1.81], "O90": [0.6, 4.6, 0.35], "O91": [8.48, 0.91, 2.59], "O92": [5.16, 1.19, 7.84], "O93": [9.6, 5.42, 8.55], "O94": [9.32, 0.88, 0.03], "O95": [9.36, 10.47, 5.44], "O96": [4.26, 3.12, 2.33], "O97": [1.21, 7.22, 7.77], "O98": [6.96, 3.41, 2.33], "O99": [9.81, 3.02, 1.61], "O100": [6.74, 0.37, 5.86], "O101": [2.28, 1.61, 9.1], "O102": [5.49, 5.13, 0.93], "O103": [5.94, 1.0, 3.18], "O104": [5.6, 1.76, 0.26], "O105": [8.56, 5.19, 0.74], "O106": [3.3, 9.5, 7.62], "O107": [3.5, 3.78, 10.14], "O108": [4.25, 10.33, 9.73], "O109": [1.6, 9.6, 10.1], "O110": [10.49, 9.99, 7.86], "B111": [1.75, 2.4, 7.22]}}, "gap_in_hse06_ev": 5.55, "gap_in_r2scan_ev": 4.45, "levels": [{"charges": "+3/+2", "above_valence_edge_in_hse06_ev": 4.41, "below_conduction_edge_in_hse06_ev": 1.14, "above_valence_edge_in_r2scan_ev": 3.49}, {"charges": "+2/+1", "above_valence_edge_in_hse06_ev": 2.86, "below_conduction_edge_in_hse06_ev": 2.69, "above_valence_edge_in_r2scan_ev": 2.22}, {"charges": "+3/+1", "above_valence_edge_in_hse06_ev": 3.63, "below_conduction_edge_in_hse06_ev": 1.92, "above_valence_edge_in_r2scan_ev": 2.86}], "vertical_levels": [{"from_charge": "+2", "to_charge": "+3", "above_valence_edge_in_hse06_ev": 2.06, "below_conduction_edge_in_hse06_ev": 3.49}, {"from_charge": "+1", "to_charge": "+2", "above_valence_edge_in_hse06_ev": 0.43, "below_conduction_edge_in_hse06_ev": 5.12}], "u_by_charge_in_hse06_ev": {"+2": -1.55}, "states_in_hse06": [{"charge": "+3", "unpaired_electrons": 0, "lowest_of_the_charges_tried_at_fermi_levels": "below 3.63 eV", "formation_energy_in_r2scan_ev": -6.29, "correction_included_in_hse06_ev": 2.23, "bonds_of_the_added_B": "O at 1.34, O at 1.38, O at 1.39 Å", "unpaired_electrons_tried_in_either_method": [0], "starts": {"HSE06": 2, "r²SCAN": 19}, "largest_force_ev_per_angstrom": 0.027, "relaxed_positions_of_atoms_that_moved_over_0.15_angstrom": {"Al1": [-0.05, 1.75, 0.63], "Al2": [10.48, 4.29, 2.1], "Al4": [9.52, 7.79, -0.42], "Al5": [10.96, 10.62, 5.84], "Al6": [1.13, 4.85, 4.42], "Al7": [6.65, 8.04, 0.47], "Al8": [9.0, 8.63, 5.59], "Al9": [1.72, 6.76, 0.04], "Al10": [4.08, 4.09, 5.78], "Al11": [7.35, 5.16, 1.86], "Al12": [8.55, 2.23, 2.52], "Al13": [2.73, 0.67, 11.16], "Al14": [9.59, 4.88, 10.02], "Al15": [2.18, 7.41, 2.89], "Al16": [3.06, -0.02, 3.64], "Al17": [2.77, 3.01, 2.54], "Al18": [4.96, 1.31, 6.11], "Al19": [6.95, 7.92, 8.06], "Al20": [0.66, 5.56, 7.79], "Al21": [8.03, 10.7, 7.24], "Al22": [2.06, 3.35, 9.92], "Al24": [5.19, 3.3, 0.68], "Al25": [4.43, 6.17, 1.22], "Al26": [4.18, 7.02, 4.37], "Al28": [3.28, 0.84, 8.12], "Al29": [3.18, 9.25, 6.01], "Al30": [7.28, 7.31, 3.64], "Al31": [3.65, 5.13, 8.93], "Al32": [4.16, 8.34, 9.4], "Al33": [5.51, 0.49, 1.75], "Al34": [9.08, 2.61, 5.79], "Al35": [1.24, 7.15, 5.79], "Al36": [0.56, 9.12, 0.71], "Al37": [8.4, 2.02, 9.12], "Al38": [1.41, 8.81, 8.41], "Al40": [5.66, 0.41, 9.4], "Al42": [5.97, 2.8, 3.52], "Al43": [5.18, 6.25, 7.0], "Al44": [8.7, 5.31, 4.71], "O45": [8.24, 8.87, 7.23], "O46": [2.98, 8.72, 3.61], "O48": [4.92, 7.69, 0.53], "O49": [7.64, 9.1, 4.39], "O50": [2.49, 1.66, 3.62], "O51": [1.58, 4.3, 2.65], "O52": [4.42, 4.57, 7.42], "O53": [2.46, 3.78, 5.07], "O54": [8.19, 3.8, 9.24], "O55": [4.77, 5.66, 5.29], "O56": [3.82, 0.12, 2.0], "O57": [7.29, 5.42, 3.64], "O58": [7.78, 7.59, 9.72], "O59": [6.89, 6.09, 7.65], "O60": [4.5, 10.18, 5.18], "O61": [1.04, 0.24, 0.82], "O62": [8.66, 7.03, 4.92], "O63": [8.46, 1.94, 7.28], "O64": [3.2, 1.74, 6.52], "O65": [10.05, 4.66, 3.81], "O66": [6.81, 9.74, 1.07], "O67": [7.4, 0.53, 8.93], "O68": [8.55, 4.29, 6.13], "O70": [5.84, 9.01, 9.14], "O71": [10.63, 9.01, 9.46], "O72": [4.3, 6.76, 8.53], "O73": [3.05, 7.53, 5.77], "O74": [3.65, 6.38, 2.78], "O75": [10.2, 1.71, 9.21], "O76": [10.78, 8.79, 5.62], "O77": [2.44, 2.29, 0.92], "O78": [9.49, 8.94, 1.01], "O79": [8.06, 2.32, 4.34], "O80": [1.27, 6.59, 4.07], "O81": [1.88, 4.66, 8.68], "O82": [2.98, 5.77, 10.71], "O83": [0.67, 5.43, 6.07], "O84": [0.18, 1.89, 5.67], "O85": [1.36, 7.77, 1.46], "O86": [5.72, 8.04, 6.67], "O87": [1.8, -0.03, 5.2], "O88": [7.28, 7.08, 1.85], "O89": [10.65, 6.42, -0.2], "O90": [0.4, 3.49, 0.12], "O91": [8.58, 0.46, 2.75], "O92": [5.03, 1.1, 7.89], "O93": [9.66, 5.49, 8.3], "O94": [8.75, 1.49, 0.49], "O95": [9.18, 10.59, 5.66], "O96": [4.54, 3.19, 2.41], "O98": [7.13, 3.27, 2.18], "O99": [10.24, 2.56, 2.2], "O100": [6.52, 0.37, 5.88], "O101": [1.83, 1.73, 8.83], "O102": [5.77, 5.01, 0.91], "O103": [6.09, 1.01, 3.3], "O104": [5.68, 1.59, 0.35], "O105": [9.03, 4.92, 1.2], "O106": [3.08, 9.52, 7.73], "O107": [3.9, 3.61, 9.88], "O108": [3.92, 10.56, 9.89], "O109": [2.41, 8.27, 9.79], "O110": [11.35, 10.69, 7.65], "B111": [0.62, 1.12, 8.52]}}, {"charge": "+2", "unpaired_electrons": 1, "carriers": "on or beside the defect", "formation_energy_in_r2scan_ev": -2.8, "correction_included_in_hse06_ev": 1.01, "bonds_of_the_added_B": "O at 1.41, O at 1.49, O at 1.50 Å", "atoms_with_most_spin": [{"atom": "B111", "spin": 0.62}], "other_minima": [{"uncorrected_energy_over_this_in_hse06_ev": -0.17, "unpaired_electrons": 1, "carriers": "some trapped elsewhere in the film"}, {"uncorrected_energy_over_this_in_hse06_ev": 0.48, "unpaired_electrons": 1}], "unpaired_electrons_tried_in_either_method": [1], "starts": {"HSE06": 3, "r²SCAN": 31}, "largest_force_ev_per_angstrom": 0.007, "relaxed_positions_of_atoms_that_moved_over_0.15_angstrom": {"Al1": [-0.04, 1.71, 0.59], "Al2": [10.51, 4.27, 2.06], "Al4": [9.52, 7.77, -0.42], "Al5": [10.97, 10.61, 5.8], "Al6": [1.14, 4.84, 4.4], "Al7": [6.64, 8.04, 0.43], "Al8": [9.0, 8.63, 5.57], "Al9": [1.72, 6.77, 0.0], "Al10": [4.09, 4.1, 5.76], "Al11": [7.36, 5.15, 1.84], "Al12": [8.56, 2.21, 2.47], "Al13": [2.73, 0.67, 11.11], "Al14": [9.61, 4.86, 9.98], "Al15": [2.2, 7.38, 2.84], "Al16": [3.05, -0.05, 3.62], "Al17": [2.8, 2.99, 2.54], "Al18": [4.95, 1.3, 6.11], "Al19": [6.96, 7.9, 8.05], "Al20": [0.67, 5.56, 7.77], "Al21": [8.05, 10.68, 7.22], "Al22": [2.08, 3.31, 9.89], "Al24": [5.2, 3.3, 0.68], "Al25": [4.45, 6.18, 1.19], "Al26": [4.16, 7.04, 4.33], "Al28": [3.27, 0.84, 8.14], "Al29": [3.21, 9.26, 6.03], "Al30": [7.28, 7.3, 3.61], "Al31": [3.65, 5.15, 8.92], "Al32": [4.14, 8.41, 9.37], "Al33": [5.49, 0.48, 1.73], "Al34": [9.11, 2.59, 5.76], "Al35": [1.25, 7.16, 5.77], "Al36": [0.57, 9.12, 0.68], "Al37": [8.46, 2.0, 9.1], "Al38": [1.37, 8.86, 8.38], "Al39": [8.12, 4.83, 7.72], "Al40": [5.69, 0.41, 9.39], "Al42": [6.01, 2.79, 3.52], "Al43": [5.17, 6.26, 6.98], "Al44": [8.71, 5.3, 4.68], "O45": [8.24, 8.85, 7.21], "O46": [3.05, 8.67, 3.55], "O48": [4.91, 7.71, 0.5], "O49": [7.64, 9.09, 4.37], "O50": [2.54, 1.65, 3.63], "O51": [1.6, 4.28, 2.64], "O52": [4.41, 4.59, 7.4], "O53": [2.46, 3.77, 5.08], "O54": [8.22, 3.79, 9.21], "O55": [4.76, 5.67, 5.27], "O56": [3.81, 0.12, 1.98], "O57": [7.3, 5.41, 3.62], "O58": [7.79, 7.56, 9.7], "O59": [6.89, 6.07, 7.62], "O60": [4.52, 10.16, 5.17], "O61": [1.06, 0.22, 0.87], "O62": [8.65, 7.02, 4.9], "O63": [8.45, 1.93, 7.25], "O64": [3.19, 1.7, 6.51], "O65": [10.06, 4.68, 3.77], "O66": [6.82, 9.74, 1.05], "O67": [7.42, 0.53, 8.92], "O68": [8.58, 4.28, 6.1], "O70": [5.88, 9.0, 9.12], "O71": [10.6, 9.01, 9.44], "O72": [4.3, 6.79, 8.51], "O74": [3.67, 6.35, 2.75], "O75": [10.21, 1.61, 9.24], "O76": [10.78, 8.77, 5.55], "O77": [2.49, 2.3, 0.92], "O78": [9.49, 8.93, 1.0], "O79": [8.04, 2.32, 4.32], "O80": [1.31, 6.57, 4.06], "O81": [1.89, 4.68, 8.68], "O82": [3.0, 5.8, 10.69], "O83": [0.67, 5.44, 6.05], "O84": [0.15, 1.83, 5.45], "O85": [1.35, 7.75, 1.44], "O86": [5.73, 8.04, 6.65], "O87": [1.82, -0.09, 5.16], "O88": [7.28, 7.08, 1.82], "O89": [10.66, 6.4, -0.22], "O90": [0.41, 3.48, 0.11], "O91": [8.59, 0.45, 2.75], "O92": [5.02, 1.11, 7.9], "O93": [9.66, 5.51, 8.28], "O94": [8.72, 1.49, 0.5], "O95": [9.17, 10.58, 5.65], "O96": [4.56, 3.19, 2.41], "O97": [1.16, 7.27, 7.64], "O98": [7.14, 3.27, 2.15], "O99": [10.25, 2.54, 2.17], "O100": [6.51, 0.36, 5.88], "O101": [1.9, 1.69, 8.94], "O102": [5.78, 5.02, 0.89], "O103": [6.09, 1.0, 3.28], "O104": [5.68, 1.59, 0.34], "O105": [9.04, 4.91, 1.17], "O106": [3.14, 9.51, 7.76], "O107": [3.92, 3.64, 9.87], "O108": [3.98, 10.49, 9.9], "O109": [2.38, 8.31, 9.78], "O110": [11.39, 10.69, 7.59], "B111": [0.58, 1.35, 8.31]}}, {"charge": "+1", "unpaired_electrons": 0, "carriers": "on or beside the defect", "lowest_of_the_charges_tried_at_fermi_levels": "above 3.63 eV", "formation_energy_in_r2scan_ev": -0.57, "correction_included_in_hse06_ev": 0.35, "bonds_of_the_added_B": "O at 1.41, O at 1.45, O at 1.53, Al at 2.38 Å", "shortest_new_or_shortened_unbridged_contacts_between_the_films_cations": ["Al13–Al36 at 2.68 Å"], "other_minima": [{"uncorrected_energy_over_this_in_hse06_ev": 0.08, "unpaired_electrons": 0}, {"uncorrected_energy_over_this_in_hse06_ev": 1.33, "unpaired_electrons": 0}], "unpaired_electrons_tried_in_either_method": [0, 2], "starts": {"HSE06": 3, "r²SCAN": 44}, "largest_force_ev_per_angstrom": 0.029, "relaxed_positions_of_atoms_that_moved_over_0.15_angstrom": {"Al1": [0.06, 1.78, 0.91], "Al2": [10.42, 4.45, 2.05], "Al4": [9.58, 7.74, -0.24], "Al5": [10.95, 10.73, 6.09], "Al6": [1.13, 4.91, 4.35], "Al7": [6.72, 8.07, 0.49], "Al8": [9.06, 8.7, 5.65], "Al9": [1.65, 6.96, -0.02], "Al10": [4.0, 3.91, 5.93], "Al11": [7.27, 5.2, 1.93], "Al12": [8.47, 2.29, 2.53], "Al13": [2.59, 0.55, 10.66], "Al14": [9.57, 4.92, 10.07], "Al15": [2.17, 7.58, 2.92], "Al16": [2.14, 0.17, 2.88], "Al17": [2.63, 3.03, 2.38], "Al20": [0.7, 5.54, 7.73], "Al21": [8.08, 10.73, 7.3], "Al22": [1.95, 3.28, 9.85], "Al23": [7.61, 0.51, 4.31], "Al24": [5.15, 3.31, 0.71], "Al25": [4.35, 6.24, 1.21], "Al26": [4.28, 6.83, 4.45], "Al29": [3.05, 9.38, 5.53], "Al30": [7.31, 7.37, 3.69], "Al31": [3.59, 5.15, 9.01], "Al32": [4.32, 8.33, 9.41], "Al33": [5.3, 0.44, 1.71], "Al34": [9.06, 2.62, 5.83], "Al35": [1.28, 7.17, 5.76], "Al36": [0.69, 9.39, 0.55], "Al37": [8.55, 2.02, 9.25], "Al38": [1.58, 8.76, 8.31], "Al39": [8.23, 4.84, 7.79], "Al40": [5.68, 0.44, 9.34], "Al44": [8.73, 5.38, 4.74], "O45": [8.31, 8.9, 7.3], "O46": [2.66, 9.07, 3.66], "O48": [5.0, 7.72, 0.55], "O49": [7.62, 9.12, 4.45], "O50": [2.29, 1.79, 3.52], "O51": [1.55, 4.38, 2.57], "O52": [4.41, 4.5, 7.54], "O53": [2.41, 3.85, 5.06], "O54": [8.29, 3.8, 9.24], "O55": [4.79, 5.5, 5.41], "O57": [7.3, 5.5, 3.7], "O58": [7.87, 7.52, 9.79], "O59": [6.97, 6.02, 7.73], "O61": [0.75, 0.22, 1.71], "O62": [8.69, 7.09, 4.98], "O63": [8.59, 1.94, 7.39], "O65": [10.04, 4.84, 3.75], "O66": [6.78, 9.78, 1.1], "O67": [7.44, 0.6, 9.0], "O68": [8.6, 4.32, 6.15], "O70": [6.0, 8.98, 9.14], "O71": [10.88, 8.56, 9.5], "O72": [4.43, 6.7, 8.59], "O75": [10.31, 1.5, 9.6], "O76": [10.85, 8.82, 5.74], "O77": [2.13, 2.14, 0.84], "O78": [9.54, 9.19, 0.8], "O79": [8.05, 2.33, 4.38], "O80": [1.23, 6.66, 4.01], "O82": [2.9, 5.9, 10.69], "O83": [0.61, 5.47, 6.01], "O84": [0.16, 2.02, 5.81], "O85": [1.49, 8.01, 1.41], "O87": [1.63, 0.21, 5.22], "O88": [7.34, 7.15, 1.9], "O89": [10.63, 6.33, 0.15], "O90": [0.32, 3.53, 0.16], "O91": [8.51, 0.5, 2.79], "O93": [9.73, 5.59, 8.37], "O94": [8.64, 1.66, 0.63], "O95": [9.22, 10.62, 5.7], "O97": [1.38, 7.15, 7.6], "O99": [10.15, 2.73, 2.34], "O100": [6.6, 0.41, 5.92], "O101": [1.95, 1.66, 8.86], "O102": [5.68, 5.06, 0.98], "O104": [5.59, 1.6, 0.33], "O105": [8.87, 4.9, 1.2], "O106": [2.99, 9.57, 7.4], "O107": [3.77, 3.65, 10.03], "O108": [4.07, 10.41, 9.67], "O109": [2.61, 8.25, 9.65], "O110": [11.28, 10.56, 7.88], "B111": [0.81, 0.67, 9.08]}}]}